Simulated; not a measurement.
{"formula": "C13H13FN2OS", "space_group": "P-1", "property": "orbital make-up of the electronic states", "method": {"name": "r²SCAN+rVV10, with Löwdin's projections of the states", "program": "our DFT code", "known_error": "In our tests on 61 crystals, our DFT code and VASP agreed within 0.05 eV on a centre and 1 point on a share nine times in ten, but another choice of orbitals often changes a share by 10 to 60% of itself, and typically moves a centre by 0.1 eV, or by 0.3 for an early metal's d and 0.7 for a metal's p."}, "notes": ["Our DFT code projects the states on free atoms' orbitals, made orthogonal by Löwdin's method, and our own script averages over energy, so counts and shares are approximate.", "A shell's centre is the mean energy of the middle 80% of its filled states, over all its element's atoms, and its marks are the means around their 10% and 90% points. Its count includes its share of the bonds, so a formally empty shell has one too.", "Energies are from the valence-band top, and states are counted down to −12 eV. A shell may have gaps between its marks, so its centre is a mean and needn't be a level. Weight in a distant band can pull a mark far out, and the centre too.", "The shares of the highest filled and the lowest empty state are means over any states that are degenerate with them. Those within 0.3 eV can differ, since a flatter band nearby can outweigh that state.", "The rest of the states lies in shells that aren't named, such as most elements' outer s, or in no orbital, as between the atoms.", "The remaining notes are on the crystal's structure and ground state.", "In a crystal of molecules, the gap in r²SCAN+rVV10 was typically 35 to 45% narrower than by G₀W₀ in our tests."], "caution": "Some of these results are doubtful; see the notes after them.", "values": {"filled_shells": {"C 2p": {"electrons_per_atom": 2.7, "centre_eV": -5.1, "lower_mark_eV": -9.2, "upper_mark_eV": -1.3}, "H 1s": {"electrons_per_atom": 0.6, "centre_eV": -5.67, "lower_mark_eV": -9.8, "upper_mark_eV": -3.3}, "O 2p": {"electrons_per_atom": 4.6, "centre_eV": -3.19, "lower_mark_eV": -6.9, "upper_mark_eV": -0.5}, "N 2p": {"electrons_per_atom": 3.5, "centre_eV": -5.91, "lower_mark_eV": -10.5, "upper_mark_eV": -0.7}, "S 3p": {"electrons_per_atom": 4.4, "centre_eV": -1.26, "lower_mark_eV": -4.9, "upper_mark_eV": -0.1}, "F 2p": {"electrons_per_atom": 5.2, "centre_eV": -6.14, "lower_mark_eV": -9.3, "upper_mark_eV": -3.4}}, "shares_within_0.3_eV_of_the_valence_band_top_percent": {"S 3p": 42, "C 2p": 31, "N 2p": 15, "O 2p": 8, "H 1s": 2, "the rest": 2}, "shares_within_0.3_eV_of_the_conduction_band_bottom_percent": {"C 2p": 64, "O 2p": 12, "S 3p": 8, "N 2p": 6, "H 1s": 5, "the rest": 4}, "shares_of_the_highest_filled_state_percent": {"C 2p": 37, "S 3p": 36, "N 2p": 15, "O 2p": 8, "H 1s": 2, "F 2p": 1, "the rest": 2}, "shares_of_the_lowest_empty_state_percent": {"C 2p": 63, "O 2p": 11, "S 3p": 9, "N 2p": 8, "H 1s": 5, "the rest": 4}}, "structure": {"cell": {"a": 7.091, "b": 7.985, "c": 12.294, "alpha": 104.19, "beta": 92.52, "gamma": 107.24}, "sites": [["C", "2i", -0.0152, 0.206, 0.0585], ["C", "2i", 0.013, 0.0661, 0.6692], ["C", "2i", 0.0394, 0.8406, 0.8402], ["C", "2i", 0.0277, 0.6117, 0.2754], ["C", "2i", 0.0982, 0.1335, 0.347], ["C", "2i", 0.1082, 0.8155, 0.3014], ["C", "2i", 0.1252, 0.1801, 0.2346], ["C", "2i", 0.1766, 0.2721, 0.0336], ["C", "2i", 0.2017, 0.8045, 0.5832], ["C", "2i", 0.213, 0.1177, 0.6629], ["C", "2i", 0.3157, 0.2457, 0.2057], ["C", "2i", 0.3552, 0.3063, 0.69], ["C", "2i", 0.3431, 0.2919, 0.1042], ["H", "2i", 0.0639, 0.4352, 0.6622], ["H", "2i", 0.0644, 0.4439, 0.8067], ["H", "2i", 0.0739, 0.3799, 0.4515], ["H", "2i", 0.1408, 0.8112, 1.0014], ["H", "2i", 0.1524, 0.5585, 0.2709], ["H", "2i", 0.189, 0.894, 0.8198], ["H", "2i", 0.2461, 0.1667, 0.3925], ["H", "2i", 0.3374, 0.3721, 0.6237], ["H", "2i", 0.3323, 0.39, 0.769], ["H", "2i", 0.4544, 1.0241, 0.6361], ["H", "2i", 0.4434, 0.2611, 0.2638], ["H", "2i", 0.5073, 0.3024, 0.6964], ["H", "2i", 0.4898, 0.3431, 0.0799], ["O", "2i", 0.2871, 0.8867, 0.2955], ["N", "2i", 0.0057, 0.7547, 0.5832], ["N", "2i", 0.3027, 0.9854, 0.6291], ["S", "2i", 0.326, 0.6602, 0.528], ["F", "2i", 0.2026, 0.3175, 0.9349]], "relaxed_in": "r²SCAN+rVV10", "starting_structure": "a measured one from the Crystallography Open Database"}, "ground_state": {"method": "r²SCAN+rVV10", "program": "our DFT code", "energy_above_hull_meV_per_atom": 215, "magnetic_order": "none"}, "notes_on_the_results": {"notes": ["What a shell has below the lowest energy that is counted, as in the 2s bands of N, O and F, is left out, so its count can be short. That limit may run through a band here, so the marks and centres of N 2p may depend on it."]}, "run_times": {"this_property": ["Our DFT code, r²SCAN+rVV10 single point with density of states (62 atoms, 48 k-points, 360-point k-mesh for the density of states): 2.3 min on 16 vCPUs (AMD EPYC)."]}}